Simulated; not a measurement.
{"formula": "Pd4Pt3Ga", "space_group": "C2/m", "property": "optical response and colour of a metal", "method": {"name": "r²SCAN", "program": "dft", "known_error": "In our tests on 21 metals, its reflectance near 633 nm missed the measured one by 4 percentage points in the median, but by 19 to 28 in copper, TiN and AuAl₂, and in an earlier test by 38 in VN."}, "notes": ["The spectrum is that of independent particles, without local fields or spin–orbit coupling. The free electrons' damping isn't calculated, but taken as 0.1 eV. The transitions between bands are smeared by 0.1 eV, and their lifetimes, which would smooth peaks and dips, are left out.", "A reflectance is a flat surface's at normal incidence, and the colour is that of its mirror reflection in daylight. They and ε are means over polarisations. The film is free-standing and has that mean ε, and the sunlight is AM1.5G. The sphere is far smaller than the wavelength, and a value for a range is a mean over photon energy.", "The lowest plasmon is taken as the first energy at which ε₁ rises through zero with an ε₂ under 2, or under 5 if that zero is sharp."], "structure": {"cell": {"a": 8.707, "b": 3.931, "c": 7.818, "beta": 116.9}, "sites": [["Pd", "4i", 0.2469, 0, 0.3759], ["Pd", "4i", 0.2486, 0, 0.87], ["Pt", "2a", 0, 0, 0], ["Pt", "4i", 0.4976, 0, 0.2556], ["Ga", "2c", 0, 0, 0.5]], "relaxed_in": "r²SCAN", "starting_structure": "a calculated one from the Alexandria database"}, "values": {"unscreened_plasma_energy_of_free_electrons_eV": 3.97, "least_unscreened_plasma_energy_over_polarisations_eV": 3.5, "polarisation_of_plasmon_and_onset": "in the direction in which the crystal conducts best", "lowest_plasmon_eV": null, "interband_onset_eV": null, "reflectance_percent": {"450 nm": 62, "550 nm": 67, "633 nm": 69, "650 nm": 70}, "permittivity_at_633_nm": {"ε1": -14, "ε2": 22}, "interband_ε2": {"0.5 eV": 151, "0.75 eV": 75, "1 eV": 54, "1.25 eV": 40, "1.5 eV": 32, "2 eV": 21, "3 eV": 11, "5 eV": 5.6}, "plasmonic_quality_−ε1/ε2_at_633_nm": 0.64, "colour_CIELAB": {"L*": 85, "a*": 0, "b*": 4, "C*": 4}, "sunlight_absorbed_by_an_opaque_piece_percent": 29, "daylight_through_a_10_nm_film_percent": 21, "width_of_hyperbolic_range_eV": 0.0, "absorption_of_a_small_sphere_in_water_um2_per_um3": {"400 to 700 nm": 15, "700 to 1350 nm": 3.2}, "mean_interband_ε2_from_800_to_2500_nm": 62}, "ground_state": {"method": "r²SCAN", "program": "dft", "energy_above_hull_meV_per_atom": 35, "magnetic_order": "none"}, "notes_on_the_results": {"notes": ["The free electrons' plasma energy is 3.97 eV (4.2 along b, 4.2 at 21° from c and 3.5 at 48° from a). The plasmon is given for light polarised in the direction in which the crystal conducts best. That polarisation's ε₁ first rises through zero at 7.69 eV, but with an ε₂ of 3.6 that is too damped to count as a plasmon. With such a loss a zero counts only if its width is under a fifth of its energy, and this one's width is more than that energy. That polarisation has no plasmon up to 24 eV.", "For light polarised in the direction in which the crystal conducts best, the ε₂ of the transitions between bands is already over 1 at 0.3 eV, the lowest energy that is looked at, so no onset is given.", "At 633 nm, depending on the polarisation, the reflectance runs from 67 to 71%, a contrast of 3 points by the unrounded values.", "The absorption of a small sphere of it in water has no strong, clear peak between 0.5 and 5 eV, but rises to 83 μm² per μm³ by 5 eV. The sphere's plasmon needs ε₁ near −3.5 and a small ε₂.", "From 7.34 eV to 7.79 eV, ε₁ is negative for one polarisation and positive for another. But to count as hyperbolic it has to be larger in size than ε₂ in both, and no such range is 0.05 eV wide. Within that stretch it comes nearest at 7.61 eV, where ε is −0.18 + 3.6i at 4° from c and 0.19 + 3.6i nearly perpendicular to the bc plane."]}, "run_times": {"this_property": ["r²SCAN single point with independent-particle optics (8 atoms, 480 k-points, 240-point k-mesh for the optics, 143 bands, k·p interpolation between the k-points): 3.0 min on 4 vCPUs (AMD EPYC)."]}}